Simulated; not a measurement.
{"formula": "BiTa7O19", "space_group": "P-6c2", "property": "core-level binding energy in X-ray photoemission", "of": {"line": "O 1s"}, "method": {"name": "HSE06 without the valence electrons' spin–orbit coupling, with a core electron taken out of one atom in a supercell of 162 atoms, and the valence electrons relaxed (ΔSCF)", "program": "dft", "known_error": "In our tests without moments, this calculation in HSE06 missed 25 measured lines of B to Ti by 0.45 eV on average, mostly on the low side."}, "notes": ["The hole leaves the supercell charged. The DFT code adds 0.24 eV for its periodic images, with the electrons' permittivity of 5.4 to 5.6 that it gives in r²SCAN.", "Counted from the valence band's top, an energy tells as much of that top as of the atom's charge, and a spectrum that is counted from the Fermi level would lie higher.", "The sites of O are numbered as the structure lists them, and a value without a site is the mean over its atoms.", "The energies are the calculation's own, with no measured line to set their scale. In the supercell, the DFT code's search for a lower state of the electrons was off. Satellites, vibrations and surfaces are left out.", "The remaining notes are on the crystal's structure and ground state.", "With spin–orbit coupling a gap in r²SCAN is usually too narrow, so it needn't be nearer the real one than the gap without."], "caution": "The crystal's structure or ground state is in some doubt; see the notes after the results.", "structure": {"cell": {"a": 6.226, "c": 20.055}, "sites": [["Bi", "2a", 0, 0, 0], ["Ta", "2c", "1/3", "2/3", 0], ["Ta", "12l", 0.0266, 0.3341, 0.1564], ["O", "4g", 0, 0, 0.134], ["O", "4h", "1/3", "2/3", 0.1669], ["O", "6k", 0.0437, 0.2922, 0.25], ["O", "12l", 0.0991, 0.3832, 0.0571], ["O", "12l", 0.4209, 0.0875, 0.6537]], "relaxed_in": "r²SCAN", "starting_structure": "a measured one from the Crystallography Open Database"}, "values": {"binding_energy_from_the_valence_band_top_eV": 526.76, "binding_energy_from_the_valence_band_top_by_site_eV": {"O1": 527.21, "O2": 526.93, "O3": 526.68, "O4": 526.71, "O5": 526.63}, "counted_from": "the valence band's top"}, "ground_state": {"method": "r²SCAN", "program": "dft", "energy_above_hull_meV_per_atom": 0, "magnetic_order": "none"}, "notes_on_the_results": {"notes": ["The same calculation in plain r²SCAN gives a mean of 527.97 eV. Part of that difference is the core's own, and alike in all of the element's crystals.", "The remaining notes are on the crystal's structure and ground state.", "The ground state's band edges weren't searched for again with spin–orbit coupling, so its gap with that may be too wide.", "Without spin–orbit coupling, a wide gap in r²SCAN of an oxide of Bi is typically within about 10% of the measured edge of absorption."]}, "run_times": {"this_property": ["HSE06 single point (54 atoms, 12 k-points): 68 s on 16 vCPUs (AMD EPYC).", "r²SCAN DFPT permittivity and Born charges with their ground state (54 atoms, 32 k-points, further k-points of its own for the field's response): 48 s on 16 vCPUs (AMD EPYC).", "pydefect, image-charge correction: 2 s on 4 vCPUs (AMD EPYC).", "HSE06 ΔSCF core-level binding energy from a ground state and a spin-polarised core-hole run, 5 runs (162 atoms, 4 k-points): 51 min to 2.9 h each on 32 vCPUs (Intel Xeon), summing to 9.6 h.", "r²SCAN single point (54 atoms, 12 k-points): 23 s on 4 vCPUs (AMD EPYC).", "r²SCAN ΔSCF core-level binding energy from a ground state and a spin-polarised core-hole run, 5 runs (162 atoms, 4 k-points): 2.9 to 6.0 min each on 16 vCPUs (AMD EPYC), summing to 23 min.", "Together these used 314 vCPU-hours."]}}